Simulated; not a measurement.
{"formula": "RbMn3AlO8", "space_group": "Cm", "property": "band gap", "method": {"name": "HSE06, without phonons or spin–orbit coupling", "program": "dft", "known_error": "In our tests on 44 magnetic insulators of 3d metals, HSE06 missed the measured gap, mostly an edge of absorption, by 0.7 eV on average, and was usually too wide."}, "notes": ["Whether the gap is direct is judged in the zone of the magnetic cell, which is twice as large as the crystal's primitive cell and folds its bands.", "Excitations within a partly filled d shell can absorb light far below this gap.", "The remaining notes are on the crystal's structure and ground state.", "r²SCAN+U can choose the wrong magnetic order, or give one to a crystal that really has none."], "values": {"band_gap_eV": 3.26, "gap_type": "direct", "least_direct_gap_eV": 3.26, "sizes_of_the_largest_moments_within_atomic_spheres_μB": {"Mn": 2.63}}, "structure": {"cell": {"a": 13.772, "b": 2.891, "c": 9.746, "beta": 134.85}, "sites": [["Rb", "2a", 0, 0, 0], ["Mn", "2a", 0.1591, 0, 0.8251], ["Mn", "2a", 0.3379, 0, 0.4829], ["Mn", "2a", 0.6681, 0, 0.5143], ["Al", "2a", 0.8519, 0, 0.1877], ["O", "2a", 0.0449, 0, 0.3766], ["O", "2a", 0.2989, 0, 0.6418], ["O", "2a", 0.336, 0, 0.2933], ["O", "2a", 0.346, 0, 0.0506], ["O", "2a", 0.6555, 0, 0.9484], ["O", "2a", 0.6695, 0, 0.7083], ["O", "2a", 0.7058, 0, 0.3582], ["O", "2a", 0.9602, 0, 0.6208]], "relaxed_in": "r²SCAN+U (U = 1.7 eV on Mn)", "starting_structure": "a guess, made by putting other elements into another crystal's structure, and relaxing or resizing it with learned potentials"}, "ground_state": {"method": "r²SCAN+U", "program": "dft", "energy_above_hull_meV_per_atom": 0, "band_gap_eV": 2.11, "magnetic_order": "antiferromagnetic"}, "run_times": {"this_property": ["HSE06 single point with band energies (26 atoms, 40 k-points, bands at 6 k-points, spin-polarised): 79 s on 16 vCPUs (AMD EPYC)."]}}